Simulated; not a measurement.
{"formula": "CsV3O6(SeO3)2", "space_group": "P6_3", "property": "elastic stiffness", "method": {"name": "r²SCAN, from the stresses under strains of about 1% with the atoms relaxed, at 0 K", "program": "dft", "known_error": "In our tests of r²SCAN on semiconductors and insulators without moments, the bulk modulus was typically 6% from the measured one (167 crystals), and the shear modulus 4%, mostly too high (57)."}, "notes": ["The constants are the independent ones, in Voigt's notation, with x along a and y in the plane of a and b.", "The first three moduli are a polycrystal's, as Hill's means of Reuss's and Voigt's bounds, and they give the sound speeds and the Debye temperature. The hydrostatic bulk modulus is a single crystal's, in the limit of zero pressure. The minimum conductivity is Cahill's estimate of what vibrations alone would carry in the same solid fully disordered, at high temperature, and isn't the crystal's.", "An elastically stable crystal can still have unstable vibrations.", "The remaining notes are on the crystal's structure and ground state.", "In a chromate or an alkali metal's vanadate, the gap in r²SCAN can be too wide, as four were by 15 to 23% in our tests."], "values": {"bulk_modulus_GPa": 39.9, "shear_modulus_GPa": 23.4, "young_modulus_GPa": 58.7, "poisson_ratio": 0.26, "elastically_stable": true, "elastic_constants_GPa": {"C11": 99.9, "C12": 47.2, "C13": 19.8, "C33": 39.2, "C44": 22.1}, "density_g_per_cm3": 4.09, "hydrostatic_bulk_modulus_GPa": 34.0, "bulk_modulus_bounds_GPa": [34.0, 45.8], "shear_modulus_bounds_GPa": [22.5, 24.2], "universal_anisotropy_index": 0.74, "bulk_over_shear_modulus": 1.71, "young_moduli_along_x_y_z_GPa": [74.5, 74.5, 33.9], "linear_compressibilities_along_x_y_z_per_TPa": [3.89, 3.89, 21.6], "longitudinal_sound_speed_km_per_s": 4.17, "transverse_sound_speed_km_per_s": 2.39, "mean_sound_speed_km_per_s": 2.65, "debye_temperature_K": 325, "minimum_lattice_thermal_conductivity_W_per_m_K": 0.84}, "structure": {"cell": {"a": 7.124, "c": 11.732}, "sites": [["Cs", "2b", "1/3", "2/3", -0.0063], ["V", "6c", 0.1225, 0.3331, 0.3115], ["Se", "2a", 0, 0, 0.0942], ["Se", "2b", "1/3", "2/3", 0.5323], ["O", "6c", 0.0819, 0.5377, 0.2856], ["O", "6c", 0.1164, 0.8663, 0.1572], ["O", "6c", 0.121, 0.8704, 0.8426], ["O", "6c", 0.1995, 0.7834, 0.471]], "relaxed_in": "r²SCAN", "starting_structure": "a measured one from the Crystallography Open Database"}, "ground_state": {"method": "r²SCAN", "program": "dft", "energy_above_hull_meV_per_atom": 0, "magnetic_order": "none"}, "run_times": {"this_property": ["r²SCAN relaxation in a fixed cell for the elastic constants, 5 runs (36 atoms, 48 k-points): from 22 s (4 steps) to 1.8 min (7 steps) on 16 vCPUs (AMD EPYC), summing to 4.9 min."]}}